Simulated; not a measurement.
{"formula": "RhSb2", "space_group": "P2_1/c", "property": "electric field gradients and quadrupole couplings", "method": {"name": "r²SCAN", "program": "dft", "known_error": "In our tests on 74 crystals, 83 quadrupole couplings of various elements lay typically 10% from the measured ones, and within 25% four times in five, though small ones can be far off."}, "notes": ["The gradients are for atoms at rest. Vzz is the tensor's principal value of largest size. A coupling is the size of eQVzz/h, for the isotope's tabulated quadrupole moment Q (Stone, IAEA, INDC(NDS)-0833, 2021). A site's number counts its element's sites in the structure's order.", "Spin–orbit coupling is left out, which can move the gradients at and beside Sb. In our tests it moved some heavy elements' by next to nothing, and Bi's in Bi₂Se₃ by over half.", "The remaining notes are on the crystal's structure and ground state.", "The ground state's two gaps alone don't show whether spin–orbit coupling has inverted the bands."], "caution": "Some of these results are doubtful; see the notes after them.", "values": {"sites": {"Rh": {"Vzz_1e21_V_per_m2": 4.85, "asymmetry": 0.89}, "Sb1": {"Vzz_1e21_V_per_m2": -21.7, "asymmetry": 0.74, "Vzz_axis": "at 36° to its shortest bond (to Rh)", "isotope": "121Sb", "quadrupole_coupling_size_MHz": 285, "highest_NQR_line_MHz": 78.6}, "Sb2": {"Vzz_1e21_V_per_m2": -12.0, "asymmetry": 0.58, "Vzz_axis": "towards a neighbouring Rh", "isotope": "121Sb", "quadrupole_coupling_size_MHz": 157, "highest_NQR_line_MHz": 44.7}}}, "structure": {"cell": {"a": 6.661, "b": 6.606, "c": 6.738, "beta": 116.21}, "sites": [["Rh", "4e", 0.2288, -0.0001, 0.2134], ["Sb", "4e", 0.1552, 0.1378, 0.8252], ["Sb", "4e", 0.349, 0.6357, 0.1274]], "relaxed_in": "r²SCAN", "starting_structure": "a measured one from the Crystallography Open Database"}, "ground_state": {"method": "r²SCAN", "program": "dft", "energy_above_hull_meV_per_atom": 0, "magnetic_order": "none"}, "notes_on_the_results": {"notes": ["By Löwdin's projections, Sb1's p orbital along the axis of Vzz holds 1.19 electrons, and the two across it 1.01 each on average; Sb2's p orbital along the axis of Vzz holds 1.16 electrons, and the two across it 1.05 each on average. These counts move charge from anions to cations, so they compare only between sites with like neighbours, and to about 0.03 electron. So small an imbalance says little about the gradient.", "Where the asymmetry is near 1, Vzz's sign and axis say little.", "The remaining notes are on the crystal's structure and ground state.", "In r²SCAN, a gap as narrow as this crystal's is often half the real one, or less."]}, "run_times": {"this_property": ["r²SCAN single point with electric field gradients (12 atoms, 336 k-points): 9 s on 16 vCPUs (AMD EPYC).", "r²SCAN single point (12 atoms, 336 k-points): 32 s on 16 vCPUs (AMD EPYC).", "Together these used 11 vCPU-minutes."]}}